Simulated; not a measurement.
{"formula": "Ca2Pd2Ga", "space_group": "C2/c", "property": "surface energy and work function", "of": {"face": "(1 1 -1)", "termination": "Ga, with Ca at 0.08 Å beneath it as cut"}, "method": {"name": "r²SCAN on a slab", "program": "dft", "known_error": "In our r²SCAN tests, work functions were 0.2 eV too low on average and up to 0.7 (37 faces of 16 crystals), and five elements' mean surface energies within 21% of measurement; compounds' are untested."}, "notes": ["The surface stress is rough: in our test on one face of a metal, it went from 0.8 to 1.9 N/m with the mesh and the thickness.", "The cut breaks 16.3 Ca–Ga (3.37 to 3.40 Å), 12.2 Ca–Pd (3.03 to 3.12 Å), 10.2 Ca–Ca (3.61 to 3.67 Å), 4.1 Pd–Ga (2.53 Å) and 2.0 Pd–Pd (2.93 Å) bonds per nm², for the two new faces together.", "The slab is bare and stoichiometric. A learned potential (PET-OMat) chose its cut and starting positions, from which r²SCAN relaxed it. A reconstruction may have been missed, and no other thickness was tried."], "values": {"surface_energy_J_per_m2": 0.96, "work_function_eV": 3.12, "tensile_surface_stress_averaged_over_directions_N_per_m": 0.8, "outer_atoms_move_out_from_slab_middle_A": {"Ga": -0.19}}, "structure": {"cell": {"a": 9.877, "b": 5.682, "c": 7.802, "beta": 103.09}, "sites": [["Ca", "8f", 0.1499, 0.1359, 0.1497], ["Pd", "8f", 0.1278, 0.3679, 0.5026], ["Ga", "4e", 0, 0.6337, 0.25]], "relaxed_in": "r²SCAN", "starting_structure": "a calculated one from the Materials Project", "slab": {"atoms": 30, "thickness_A": 13.0, "surface_cell": {"a": 5.7, "b": 8.71, "gamma": 81.2}}}, "ground_state": {"method": "r²SCAN", "program": "dft", "energy_above_hull_meV_per_atom": 0, "magnetic_order": "none"}, "run_times": {"this_property": ["The learned potential PET-OMat, first guess at the structure, which DFT may not use (10 atoms): 11 s on 4 vCPUs (Intel Xeon).", "The learned potential PET-OMat, screening and relaxations of candidate slabs, 3 runs (at most 112 atoms): from 46 s (1 face) to 2.3 min (15 faces) on 16 vCPUs (AMD EPYC), summing to 4.0 min.", "r²SCAN relaxation in a fixed cell, 5 runs (cell with vacuum, 4 steps): from 45 s (30 atoms, 35 k-points) to 1.9 min (40 atoms, 28 k-points) on 16 vCPUs (AMD EPYC), summing to 6.0 min.", "r²SCAN single point, 10 runs: from 20 s (10 atoms, 900 k-points) to 2.6 min (40 atoms, 60 k-points, cell with vacuum) on 16 vCPUs (AMD EPYC), summing to 12 min.", "Together these used 5.8 vCPU-hours.", "These runs were for 5 cuts of its faces together."]}}